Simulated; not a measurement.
{"formula": "La3RuAg2", "space_group": "Immm", "property": "electric field gradients and quadrupole couplings", "method": {"name": "r²SCAN", "program": "dft", "known_error": "In our tests on 74 crystals, 83 quadrupole couplings of various elements lay typically 10% from the measured ones, and within 25% four times in five, though small ones can be far off."}, "notes": ["The gradients are for atoms at rest. Vzz is the tensor's principal value of largest size. A coupling is the size of eQVzz/h, for the isotope's tabulated quadrupole moment Q (Stone, IAEA, INDC(NDS)-0833, 2021). A site's number counts its element's sites in the structure's order."], "caution": "Some of these results are doubtful; see the notes after them.", "structure": {"cell": {"a": 4.097, "b": 6.081, "c": 13.966}, "sites": [["La", "2a", 0, 0, 0], ["La", "4i", 0, 0, 0.3649], ["Ru", "2d", 0.5, 0, 0.5], ["Ag", "4j", 0.5, 0, 0.1832]], "relaxed_in": "r²SCAN", "starting_structure": "a calculated one from the Alexandria database"}, "values": {"sites": {"La1": {"Vzz_1e21_V_per_m2": 3.96, "asymmetry": 0.22, "Vzz_axis": "along a", "isotope": "139La", "quadrupole_coupling_size_MHz": 19.7, "highest_NQR_line_MHz": 4.21}, "La2": {"Vzz_1e21_V_per_m2": 3.71, "asymmetry": 0.67, "Vzz_axis": "along a", "isotope": "139La", "quadrupole_coupling_size_MHz": 18.5, "highest_NQR_line_MHz": 3.77}, "Ru": {"Vzz_1e21_V_per_m2": -5.89, "asymmetry": 0.39, "isotope": "101Ru", "quadrupole_coupling_size_MHz": 65.6, "highest_NQR_line_MHz": 19.1}, "Ag": {"Vzz_1e21_V_per_m2": 4.48, "asymmetry": 0.21}}}, "ground_state": {"method": "r²SCAN", "program": "dft", "energy_above_hull_meV_per_atom": 116, "magnetic_order": "none"}, "notes_on_the_results": {"notes": ["At Ru and Ag, a coarser mesh of k-points may change the gradient by up to a quarter, or by 0.04 × 10²¹ V/m² where it is small."]}, "run_times": {"this_property": ["r²SCAN single point with electric field gradients, 2 runs (6 atoms): 14 s (1,280 k-points) and 19 s (2,560 k-points) on 16 vCPUs (Intel Xeon)."]}}